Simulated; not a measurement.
{"formula": "V2Fe4Al3", "space_group": "P-3m1", "property": "electric field gradients and quadrupole couplings", "method": {"name": "r²SCAN", "program": "dft", "known_error": "In our tests on 74 crystals, none a known magnet or with a U, 83 quadrupole couplings lay typically 10% from the measured ones, but small ones can be far off, and in four salts with nearly degenerate d orbitals Fe's Mössbauer splittings were mostly 1.6 to 3 times too large."}, "notes": ["The gradients are for atoms at rest. Vzz is the tensor's principal value of largest size. A coupling is the size of eQVzz/h, for the isotope's tabulated quadrupole moment Q (Stone, IAEA, INDC(NDS)-0833, 2021). A site's number counts its element's sites in the structure's order.", "The gradients are those of the magnetic state, whose order, uneven filling of the orbitals or slight distortion can give a site a gradient or an asymmetry that the structure's symmetry forbids. Where it makes a site's atoms differ, the largest is given. An NQR line leaves out the hyperfine field of that order, which would split it.", "The remaining notes are on the crystal's structure and ground state.", "r²SCAN puts the magnetic metals Cr, Fe and Co too low in energy beside many of their compounds, so one that has been made can seem unstable, most of all where that element is among its competing phases.", "r²SCAN can give a metal moments that are too large, or that the real one lacks, and can choose the wrong order."], "caution": "Some of these results are doubtful; see the notes after them.", "structure": {"cell": {"a": 4.114, "c": 7.59}, "sites": [["V", "2d", "1/3", "2/3", 0.2112], ["Fe", "2c", 0, 0, 0.339], ["Fe", "2d", "1/3", "2/3", 0.8932], ["Al", "1a", 0, 0, 0], ["Al", "2d", "1/3", "2/3", 0.5707]], "relaxed_in": "r²SCAN", "starting_structure": "a calculated one from the Alexandria database"}, "values": {"sites": {"V": {"Vzz_1e21_V_per_m2": 1.47, "asymmetry": 0.4, "isotope": "51V", "quadrupole_coupling_size_MHz": 1.85, "highest_NQR_line_MHz": 0.391}, "Fe1": {"Vzz_1e21_V_per_m2": 0.46, "asymmetry": 0.34}, "Fe2": {"Vzz_1e21_V_per_m2": 1.13, "asymmetry": 0.34}, "Al1": {"Vzz_1e21_V_per_m2": 0.65, "asymmetry": 0.3, "Vzz_axis": "at 64° to its shortest bond (to Fe)", "isotope": "27Al", "quadrupole_coupling_size_MHz": 2.31, "highest_NQR_line_MHz": 0.68}, "Al2": {"Vzz_1e21_V_per_m2": -0.41, "asymmetry": 0.62, "Vzz_axis": "along its bonds to Fe and V", "isotope": "27Al", "quadrupole_coupling_size_MHz": 1.45, "highest_NQR_line_MHz": 0.409}}}, "ground_state": {"method": "r²SCAN", "program": "dft", "energy_above_hull_meV_per_atom": 35, "magnetic_order": "antiferromagnetic"}, "notes_on_the_results": {"notes": ["By Löwdin's projections, Al1's p orbital along the axis of Vzz holds 0.92 electrons, and the two across it 0.95 each on average; Al2's p orbital along the axis of Vzz holds 0.92 electrons, and the two across it 0.86 each on average. These counts move charge from anions to cations, so they compare only between sites with like neighbours, and to about 0.03 electron. In our tests an imbalance of under 0.2 electron followed the gradient poorly.", "At V, Fe1 and Fe2, a coarser mesh of k-points may change the gradient by up to a quarter, or by 0.04 × 10²¹ V/m² where it is small.", "The remaining notes are on the crystal's structure and ground state.", "In its magnetic order, a distortion strains the crystal by up to 1.0% and shifts atoms by up to 0.01 Å, which is averaged out in the structure that is given."]}, "run_times": {"this_property": ["r²SCAN single point with electric field gradients, 2 runs (18 atoms, spin-polarised): 48 s (972 k-points) and 64 s (384 k-points) on 16 vCPUs.", "r²SCAN single point (18 atoms, 384 k-points, spin-polarised): 88 s on 16 vCPUs (Intel Xeon).", "Together these used 53 vCPU-minutes."]}}